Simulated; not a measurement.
{"formula": "LaY2Ni9", "space_group": "R-3m", "property": "electron–phonon coupling and superconductivity", "method": {"name": "An attempt at harmonic phonons and their coupling to the electrons by linear response in r²SCAN, without spin–orbit coupling, and then at the isotropic Eliashberg equations, with an assumed μ* of 0.13, the conventional value (arXiv:cond-mat/9604124), which we take at the phonons' root mean square energy", "program": "dft", "known_error": "In our tests on 39 superconductors it gave 0.3 to 5.5 times the measured transition temperature, and typically 1.3 times, on 20 its λ was typically 1.5 times the value inferred from experiment, and a few metals that hardly superconduct, or don't, got transitions of up to 12 K."}, "caution": "Some of these results are doubtful; see the notes after them.", "values": {"electron_phonon_coupling_lambda": null, "superconducting_temperature_K": null}, "structure": {"cell": {"a": 4.987, "c": 24.167}, "sites": [["La", "3a", 0, 0, 0], ["Y", "6c", 0, 0, 0.1398], ["Ni", "3b", 0, 0, 0.5], ["Ni", "6c", 0, 0, 0.333], ["Ni", "18h", 0.1661, 0.8339, 0.2505]], "relaxed_in": "r²SCAN", "starting_structure": "a calculated one from the Open Quantum Materials Database"}, "ground_state": {"method": "r²SCAN", "program": "dft", "energy_above_hull_meV_per_atom": 5, "magnetic_order": "ferromagnetic"}, "notes_on_the_results": {"notes": ["No value is given. The ground state has moments, which a run in PBEsol didn't keep, and this calculation is of the crystal without them.", "The run's numbers follow all the same. They may be far off.", "The DFT code relaxed the crystal again in r²SCAN, where its volume is 0.2% smaller. Linear response gave its harmonic phonons and their coupling to the electrons, on a mesh that stands for a supercell 14 Å wide. The electrons' smearing of 0.4 eV, with which the phonons were calculated, can hide a weak charge-density wave. For the sums over the Fermi surface, the phonons and their coupling were interpolated onto a much denser mesh.", "Coupling: λ = 0.27, with 1.24 states per eV per atom at r²SCAN's Fermi level. The density of states is averaged over much less than 0.1 eV, and a mean over that range differs from it. The phonons that couple have a logarithmic mean of 15.2 meV and a root mean square of 18.2 meV, so λ⟨ω²⟩ = 90 meV². That product goes inversely as the mass of the atoms that move, so it weighs light atoms most, and compares the strength of scattering only between crystals of like masses. The highest phonon is 34.7 meV.", "Phonons under 16.6 meV give half of λ. By wavevector, the 43% of the zone that couples most strongly gives half. The three lowest of the 36 branches give 22%. By the atoms that move, La gives 0.04, Y gives 0.04 and Ni gives 0.19.", "Transition: the isotropic Eliashberg equations give none down to 0.1 K with an assumed repulsion of μ* = 0.13, or even 0.10.", "The coupling makes the electrons 1 + λ = 1.27 times as heavy, and with that their heat capacity over the temperature is γ = 44.44 mJ/(mol K²) per formula unit. The bands alone give a plasma energy of E = 2.4 eV and a Fermi speed of v = 0.16 × 10⁶ m/s, in the mean over directions. With no isotropic transition, no gap, penetration depth or coherence length is given.", "With an eighth of the points on the mesh for the Fermi surface, λ comes out 2% lower. The density of states on the mesh for the Fermi surface is 7% below the converged one, so λ is probably about as much too low. The figure that is given for the states at the Fermi level is the converged one, and not the mesh's. There were 2 runs, in which the phonons' mesh, the k-points and the Fermi surface's mesh stood for supercells of the following widths. At 14, 28 and 84 Å, the Fermi surface wasn't well resolved, and λ was 0.27. The run at 14, 28 and 112 Å gave this result. The phonons' own mesh wasn't refined. At q = (0, 0, 1.5) and q = (0.5, 0, 0.5) in the reciprocal axes of the cell that is given, where a distortion would double the primitive cell, the phonons are merely interpolated, so an instability there could be missed.", "The Fermi level lies on a narrow peak, where the density of states is 26% above its mean over about 0.2 eV either way. The smeared phonons don't feel that peak, and scattering would wash it out, so λ may be too high.", "The remaining notes are on the crystal's structure and ground state.", "DFT often gives a metal weak moments that the real one lacks, so this one's may not be real."]}, "run_times": {"this_property": ["r²SCAN single point, 2 runs (12 atoms): 6 s (64 k-points) and 15 s (500 k-points) on 4 vCPUs (Intel Xeon).", "r²SCAN relaxation (12 atoms, 256 k-points, 5 steps): 32 s on 16 vCPUs (Intel Xeon).", "r²SCAN DFPT electron–phonon coupling with its ground state, Boltzmann resistivity and Eliashberg equations, 2 runs (12 atoms, 128 k-points, 16-point q-mesh): 24 min (3,456-point fine k- and q-mesh) and 27 min (8,192-point fine k- and q-mesh) on 60 vCPUs (Intel Xeon).", "Together these used 51 vCPU-hours."]}}